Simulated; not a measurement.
{"conductor": "NiSi2 (fluorite)", "space_group": "Fm-3m (225)", "shape": "a free-standing (111) film with both faces ending in Si that, as cut, lies 0.78 Å above the next layer, of Ni", "atoms_in_the_bare_cut's_repeat": "Ni6Si12", "nominal_thickness_nm_at_r²SCAN's_lattice": 1.86, "series": ["The (111) films of NiSi2 (fluorite) with both faces ending in Si that, as cut, lies 0.78 Å above the next layer, of Ni", "Conductors' bare films of about 1.8 nm in thickness"], "about": "The ballistic conductance counts the channels that are open along the current, with the atoms at rest. It's the most that this perfect periodic structure could pass, with ideal contacts, and isn't a resistivity: a real line conducts far less once it's longer than a mean free path, and roughness can scatter its surface's states most.", "method": "Plane-wave PAW DFT in VASP, in r²SCAN, PBEsol and RPBE, at 450 eV, with the datasets Si and Ni, about 15 Å of vacuum and no dipole correction. The structure is r²SCAN's, and in PBEsol and RPBE it's scaled evenly to that method's own bulk volume, without being relaxed again. The self-consistent run, which gives the work function, has a Gaussian smearing of 0.06 eV, and k-points that span 60 Å or more. In its fixed potential we took the bands and their slopes at 673 k-points in r²SCAN, on a mesh that is 3 times as fine near the Fermi level. Our own script then continued each level linearly across its cell of that mesh, found the chemical potential at 300 K, and averaged the number of open channels over the electrons' energies. The bulk's values are calculated likewise, along the same direction. The nominal thickness is that of a layer that holds the conductor's atoms at the bulk's mean volume for an atom. The excess energy is at 0 K, over as much of the bulk crystal as its atoms make. 1 fΩ m² is 10⁻¹⁵ Ω m², and one quantum is 77.5 µS.", "structure_found_by": "It's a flat cut through the crystal. It keeps r²SCAN's bulk lattice along its plane, in the shortest repeat. PBEsol relaxed all its atoms, both as cut and from a shaken start with no symmetry. The shaken one ended no lower, to within 7 meV, so r²SCAN then relaxed the other. Longer repeats and other packings weren't searched, so it needn't be the lowest form, and a real film might reconstruct or break up. r²SCAN's relaxation has 0.1 eV of smearing, and k-points that span 40 Å or more. With those it also tried a start with parallel moments and one with mixed signs. No moment of 0.1 μB stayed that lowers the cell by 3 meV, so the final runs start with no spin.", "tests": "Our sums gave free electrons' exact conductance within 1% in one, two and three dimensions, but they can miscount at a node or a small gap, usually upwards, unless the mesh there is very fine. Several metals' bulk conductances are within about 1% of those that a second code, our DFT code, gave by another method, and CoSi's and CuAl2's within 3%. A finer mesh moved most tested bulks' by at most about 1%. In seven films, of Cu, Ru, Mo, NiAl, MoP, CoSi and NbAs, a cutoff of 600 eV, 5 Å more vacuum, denser k-points or a finer mesh for the bands moved r²SCAN's conductance by at most 1.1%, its excess energy by 0.4% and its work function by 0.03 eV (0.7%). ", "lab_check": "The conductance hasn't been checked against measurements. The work functions missed our check, on 24 clean faces of ten elements, in films of 1.5 nm or more, against Derry, Kern and Worth's recommended values (as arXiv:1902.07811 quotes them). On average r²SCAN's were 0.28 eV (5.9%) off, PBEsol's 0.20 eV (4.2%) and RPBE's 0.41 eV (8.7%), mostly too low, where our mark was 5%. Their changes between faces were 38 to 43% off, against a mark of 35%, though about 89% had the right sign.", "results": {"r²SCAN": {"ballistic_conductance_along": {"[10-1]": {"in_quanta_of_2e2_over_h_per_nm_of_width": 11.4, "per_area_of_the_cross_section_per_fOhm_m2": 0.475, "the_bulk's_per_fOhm_m2": 0.551, "over_the_bulk's": 0.861, "quanta_with_the_chemical_potential_shifted_by_eV": {"-0.2": 9.47, "-0.1": 10.9, "+0.1": 11.8, "+0.2": 12.4}, "conductivity_over_the_bulk's_if_all_states_had_one_lifetime": 0.647}, "[1-21]": {"in_quanta_of_2e2_over_h_per_nm_of_width": 11.4, "per_area_of_the_cross_section_per_fOhm_m2": 0.474, "the_bulk's_per_fOhm_m2": 0.572, "over_the_bulk's": 0.83, "quanta_with_the_chemical_potential_shifted_by_eV": {"-0.2": 9.61, "-0.1": 11.0, "+0.1": 12.0, "+0.2": 12.8}, "conductivity_over_the_bulk's_if_all_states_had_one_lifetime": 0.647}}, "density_of_states_at_the_chemical_potential_per_eV_and_atom_of_the_conductor": 0.279, "the_bulk's_density_of_states": 0.272, "work_function_eV": 4.67, "excess_energy_eV_per_atom": 0.1, "excess_energy_per_nominal_surface_J_m2": 1.15}, "PBEsol": {"lengths_scaled_by": 1.0016, "ballistic_conductance_along": {"[10-1]": {"in_quanta_of_2e2_over_h_per_nm_of_width": 12.0, "per_area_of_the_cross_section_per_fOhm_m2": 0.497, "the_bulk's_per_fOhm_m2": 0.584, "over_the_bulk's": 0.852, "quanta_with_the_chemical_potential_shifted_by_eV": {"-0.2": 10.5, "-0.1": 11.6, "+0.1": 12.7, "+0.2": 13.4}, "conductivity_over_the_bulk's_if_all_states_had_one_lifetime": 0.585}, "[1-21]": {"in_quanta_of_2e2_over_h_per_nm_of_width": 12.1, "per_area_of_the_cross_section_per_fOhm_m2": 0.5, "the_bulk's_per_fOhm_m2": 0.608, "over_the_bulk's": 0.822, "quanta_with_the_chemical_potential_shifted_by_eV": {"-0.2": 10.6, "-0.1": 11.7, "+0.1": 12.9, "+0.2": 13.7}, "conductivity_over_the_bulk's_if_all_states_had_one_lifetime": 0.585}}, "density_of_states_at_the_chemical_potential_per_eV_and_atom_of_the_conductor": 0.33, "the_bulk's_density_of_states": 0.29, "work_function_eV": 4.6, "excess_energy_eV_per_atom": 0.109, "excess_energy_per_nominal_surface_J_m2": 1.25}, "RPBE": {"lengths_scaled_by": 1.0172, "ballistic_conductance_along": {"[10-1]": {"in_quanta_of_2e2_over_h_per_nm_of_width": 12.2, "per_area_of_the_cross_section_per_fOhm_m2": 0.498, "the_bulk's_per_fOhm_m2": 0.595, "over_the_bulk's": 0.837, "quanta_with_the_chemical_potential_shifted_by_eV": {"-0.2": 11.1, "-0.1": 12.0, "+0.1": 13.0, "+0.2": 13.8}, "conductivity_over_the_bulk's_if_all_states_had_one_lifetime": 0.546}, "[1-21]": {"in_quanta_of_2e2_over_h_per_nm_of_width": 12.2, "per_area_of_the_cross_section_per_fOhm_m2": 0.499, "the_bulk's_per_fOhm_m2": 0.62, "over_the_bulk's": 0.804, "quanta_with_the_chemical_potential_shifted_by_eV": {"-0.2": 11.3, "-0.1": 12.0, "+0.1": 13.1, "+0.2": 14.0}, "conductivity_over_the_bulk's_if_all_states_had_one_lifetime": 0.546}}, "density_of_states_at_the_chemical_potential_per_eV_and_atom_of_the_conductor": 0.36, "the_bulk's_density_of_states": 0.3, "work_function_eV": 4.5, "excess_energy_eV_per_atom": 0.082, "excess_energy_per_nominal_surface_J_m2": 0.91}}, "agreement_on_the_conductance_per_area": {"[10-1]": {"range_across_methods_as_percent_of_their_mean": 5, "it_is": "below the bulk's in every method"}, "[1-21]": {"range_across_methods_as_percent_of_their_mean": 5, "it_is": "below the bulk's in every method"}}, "inside_the_film": {"about": "In r²SCAN. The shares of the conductance along [10-1] weigh each state by its projections on the atoms' spheres, which favour d orbitals.", "layers": 18, "spacings_of_the_top_layers_in_the_bulk_and_here_A": [[0.777, 0.712], [0.777, 0.698], [1.554, 1.589]], "percent_of_the_conductance_by_layer_from_the_top": [["Si", 5.2], ["Ni", 12.1], ["Si", 1.9], ["Si", 2.3], ["Ni", 9.1], ["Si", 2.9], ["Si", 2.6], ["Ni", 10.9], ["Si", 3.0], ["Si", 3.0], ["Ni", 10.9], ["Si", 2.6], ["Si", 2.9], ["Ni", 9.1], ["Si", 2.3], ["Si", 1.9], ["Ni", 12.1], ["Si", 5.2]]}, "structure_in_r²SCAN": {"repeat_A": [[3.8064, 0.0, 0.0], [1.9032, 3.2965, 0.0]], "currents'_directions": {"[10-1]": [1.0, 0.0, 0.0], "[1-21]": [0.0, -1.0, 0.0]}, "atoms_A": [["Si", 1.903, 1.099, 7.591], ["Ni", 0.0, 0.0, 8.302], ["Si", 3.806, 2.198, 9.0], ["Si", 0.0, 0.0, 10.589], ["Ni", 3.806, 2.198, 11.368], ["Si", 1.903, 1.099, 12.154], ["Si", 3.806, 2.198, 13.704], ["Ni", 1.903, 1.099, 14.487], ["Si", 0.0, 0.0, 15.277], ["Si", 1.903, 1.099, 16.823], ["Ni", 0.0, 0.0, 17.613], ["Si", 3.806, 2.198, 18.396], ["Si", 0.0, 0.0, 19.946], ["Ni", 3.806, 2.198, 20.732], ["Si", 1.903, 1.099, 21.511], ["Si", 3.806, 2.198, 23.1], ["Ni", 1.903, 1.099, 23.798], ["Si", 0.0, 0.0, 24.509]]}, "run_times": ["r²SCAN relaxation of a bulk crystal, in VASP, 2 runs (3 atoms): 15 to 37 s each on 16 vCPUs (Intel Xeon).", "r²SCAN bands of a bulk crystal, in VASP (3 atoms): 272 s on 32 vCPUs (AMD EPYC).", "PBEsol relaxation of a bulk crystal, in VASP, 2 runs (3 atoms): 10 to 131 s each on 16 vCPUs (AMD EPYC, Intel Xeon).", "PBEsol bands of a bulk crystal, in VASP (3 atoms): 109 s on 32 vCPUs (AMD EPYC).", "RPBE relaxation of a bulk crystal, in VASP, 2 runs (3 atoms): 12 to 18 s each on 16 vCPUs (AMD EPYC).", "RPBE bands of a bulk crystal, in VASP (3 atoms): 127 s on 32 vCPUs (AMD EPYC).", "PBEsol relaxation of a film, in VASP, 2 runs (18 atoms): 180 to 807 s each on 16 vCPUs (AMD EPYC).", "r²SCAN relaxation of a film, in VASP (18 atoms): 454 s on 16 vCPUs (Intel Xeon).", "r²SCAN single point of a film, in VASP, 2 runs (18 atoms): 631 to 676 s each on 16 vCPUs (AMD EPYC, Intel Xeon).", "r²SCAN bands of a film, in VASP (18 atoms): 7,292 s on 16 vCPUs (AMD EPYC).", "r²SCAN single point of a bulk crystal, in VASP (3 atoms): 130 s on 16 vCPUs (AMD EPYC).", "PBEsol bands of a film, in VASP (18 atoms): 4,660 s on 16 vCPUs (AMD EPYC).", "PBEsol single point of a bulk crystal, in VASP (3 atoms): 58 s on 16 vCPUs (AMD EPYC).", "RPBE bands of a film, in VASP (18 atoms): 3,610 s on 16 vCPUs (AMD EPYC).", "RPBE single point of a bulk crystal, in VASP (3 atoms): 33 s on 16 vCPUs (Intel Xeon)."]}